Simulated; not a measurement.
{"formula": "CdZn3Se4", "space_group": "Amm2", "property": "point defect", "of": {"defect": "interstitial H"}, "method": {"name": "HSE06 supercell at one k-point, with the atoms held where r²SCAN+rVV10 left them after a search in PBEsol, and corrected for its size", "program": "VASP 6.6.1, with our DFT code for the band gap and the permittivities, and pydefect 0.10.1 for the correction", "known_error": "Hydrogen's levels were 0.09 eV from measured ones on average in eight semiconductors."}, "notes": ["Charges from +1 to −1 were calculated, in a supercell of 48 atoms whose images lie 10.8 Å apart. There, at one mean-value k-point, away from Γ, VASP relaxed eleven defect structures with PBEsol, and then, with r²SCAN+rVV10, the best at each charge that the defect held. A relaxation stops, often at its first step in the second functional, once it is predicted to gain under 4 meV more in the first or 8 meV in the second, and that gain is counted. One that runs out of steps may have up to 50 meV left. The size correction (after Kumagai and Oba) uses a static permittivity of 9.6 to 9.7 by axis.", "Only its likeliest places were calculated, so a lower one may have been missed. Only the nearest neighbours are listed, so longer bonds may be left out.", "The remaining notes are on the crystal's structure and ground state.", "The gap in r²SCAN+rVV10 is typically 20 to 30% too narrow, by our tests."], "caution": "The crystal's structure or ground state is in some doubt; see the notes after the results.", "structure": {"cell": {"a": 4.057, "b": 8.147, "c": 11.548}, "sites": [["Cd", "2a", 0, 0, 0], ["Zn", "2a", 0, 0, 0.4969], ["Zn", "4e", 0.5, 0.2486, 0.2477], ["Se", "2b", 0.5, 0, 0.3722], ["Se", "2b", 0.5, 0, 0.8606], ["Se", "4d", 0, 0.2381, 0.6284]], "relaxed_in": "r²SCAN+rVV10", "starting_structure": "a calculated one from the Materials Project"}, "values": {"host_band_gap_eV": 2.03, "stable_charges": [1, -1], "transition_levels": [{"charges": "+1/-1", "above_valence_band_eV": 1.52, "below_conduction_band_eV": 0.51}]}, "ground_state": {"method": "r²SCAN+rVV10", "program": "our DFT code", "energy_above_hull_meV_per_atom": 19, "magnetic_order": "none"}, "notes_on_the_results": {"notes": ["VASP then ran HSE06 on three of the defect's structures and on the perfect cell, with the atoms held. Those are the states that were stable in r²SCAN or might become so, and the hybrid hasn't tested any other charge. The valence-band top is the perfect cell's highest level, moved by r²SCAN's step from its k-point to the true top, and the gap of 2.0 eV is HSE06's by our DFT code.", "As the Fermi level rises through the gap, the defect's charge goes from +1 to −1. (+1/−1) lies 1.52 eV above the valence-band top and 0.51 eV below the conduction-band bottom. It takes more than one electron at once (negative U), and there the charge 0 lies 0.49 eV higher by a hydrogen-like estimate.", "Counting from the valence-band top, the study from r²SCAN+rVV10's energies, in the same gap, has (+1/−1) at 1.36 eV.", "At a charge of +1, it has 1 Se at 1.50 Å. At a charge of −1, it has 2 Zn at 1.77 Å.", "The remaining notes are on the crystal's structure and ground state.", "Another structure of this formula, one from the Materials Project in space group P-43m, lies 6 meV per atom below the crystal."]}, "run_times": {"this_property": ["Our DFT code, r²SCAN single point, 2 runs (8 atoms): 9 s (54 k-points) and 20 s (224 k-points) on 4 vCPUs (AMD EPYC).", "Our DFT code, r²SCAN single point with band energies, 2 runs (8 atoms, 54 k-points): 8 s (bands at 4 k-points) and 14 s (bands at 76 k-points) on 4 vCPUs (AMD EPYC).", "Our DFT code, HSE06 single point (8 atoms, 54 k-points): 24 s on 16 vCPUs (AMD EPYC).", "Our DFT code, r²SCAN single point with band energies (8 atoms, 96 k-points, bands at 4 k-points): 11 s on 4 vCPUs (Intel Xeon).", "Our DFT code, r²SCAN DFPT Γ-point phonons, permittivity and Born charges with their ground state (8 atoms, 80 k-points, 539-point k-mesh for the density and further k-points of its own for the field's response): 2.6 min on 16 vCPUs (Intel Xeon).", "pydefect, finite-size charge corrections, 13 runs: 2 to 3 s each on 4 vCPUs, summing to 32 s.", "Its runs, timed or not, include those on the perfect crystal, and the semilocal search for the defect's structures."]}}